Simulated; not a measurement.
{"formula": "CaLa2F8", "space_group": "C2/m", "property": "spin–orbit splittings at the band edges", "method": {"name": "r²SCAN with spin–orbit coupling", "program": "dft", "known_error": "In our tests on 11 semiconductors with no atom heavier than tellurium, r²SCAN's split-off energies were typically 5% under the measured ones (in Carrier and Wei, arXiv:cond-mat/0403409), while its gaps are usually too narrow, and its spin splittings have had only one test against measurement (Sakano et al., arXiv:1205.3005)."}, "notes": ["The bands, and so the gap, were made self-consistent with spin–orbit coupling, with no atom moved.", "The crystal has an inversion, which with time reversal keeps every level twofold, so no band's spins are split.", "Coordinates of k are in the reciprocal axes of the conventional cell.", "The remaining notes are on the crystal's structure and ground state.", "The gap of a halide in r²SCAN is typically 25 to 35% too narrow, by our tests."], "structure": {"cell": {"a": 14.123, "b": 4.007, "c": 5.624, "beta": 111.75}, "sites": [["Ca", "2a", 0, 0, 0], ["La", "4i", 0.3327, 0, 0.3287], ["F", "4i", 0.0959, 0, 0.4321], ["F", "4i", 0.1662, 0, 0.9574], ["F", "4i", 0.2879, 0, 0.6953], ["F", "4i", 0.4791, 0, 0.2151]], "relaxed_in": "r²SCAN", "starting_structure": "a calculated one from the Alexandria database"}, "values": {"r²SCAN_gap_without_the_coupling_eV": 7.04, "r²SCAN_gap_with_the_coupling_eV": 7.0, "valence_top_at": "Γ", "conduction_bottom_at": "near k = (0.06, 0.44, −0.03)", "valence_spin_splitting_meV": 0, "valence_spin_splitting_coefficient_α_eV_Å": 0, "conduction_spin_splitting_meV": 0, "conduction_spin_splitting_coefficient_α_eV_Å": 0}, "ground_state": {"method": "r²SCAN", "program": "dft", "energy_above_hull_meV_per_atom": 32, "magnetic_order": "none"}, "notes_on_the_results": {"notes": ["Without the coupling, neither edge is a threefold level that lies clear of the other bands, so no split-off energy is given."]}, "run_times": {"this_property": ["r²SCAN+SOC single point with band energies (11 atoms, 64 k-points, with a search for the band edges over many further k-points): 14 s on 16 vCPUs (AMD EPYC)."]}}